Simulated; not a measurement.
{"material": "A free film of monoclinic (P2₁/c) HfO2 with (-111) faces, 6 layers of cations thick, at its crystal's own lattice, bare, doped with 1 × (1 Zr for Hf) in the cell", "series": ["A free film of monoclinic (P2₁/c) HfO2 with (-111) faces, 6 layers of cations thick, at its crystal's own lattice, bare, doped with 1 × (a dopant's neutral group) in the cell. What changes is the dopant.", "A free film of HfO2, 6 layers of cations thick, with 4 in each, at its crystal's own lattice, doped with 1 × (1 Zr for Hf) in the cell. What changes is the phase and its face."], "method": "Plane-wave PAW DFT in VASP 6.6.1, with static nuclei and a 600 eV cutoff, on a neutral periodic film of Hf23ZrO48 with 14 Å of vacuum and a dipole correction. It was cut from the crystal's r²SCAN+rVV10 structure (indexed on a cell of 5.087, 5.183 and 5.249 Å at 90.0°, 99.3° and 90.0°), with a face of 6.693 × 7.262 Å at 63.7°. Energies are on a 1×2 k-mesh that is shifted off Γ. Levels are on a 2×2 one with Γ, which can miss a band's edge, and so are HSE06's energies, as differences from r²SCAN+rVV10's. One-shot HSE06 is HSE06's energy and levels on r²SCAN+rVV10's orbitals, without self-consistency. There is no vibrational energy, substrate or electrode. The cell has 24 cation sites, 4 in each layer, so the dopants aren't dilute. At each depth the learned potential PET-MAD, with an electrostatic term of ours, searched their sites and surroundings, from the undoped film's r²SCAN+rVV10 structure. The dopants stay in the named layers of cations, or for an anion beside them, and anything that only balances their charge may lie about a layer further. The middle is only 2 layers under a face's, so it isn't the bulk. It is both central layers, which dopants may share, so the sign of the vacuum's step there can depend on which the search took. r²SCAN+rVV10 relaxed the lowest few, with every atom free and steps from PET-MAD, and the other functionals' values are single points on the lowest that keeps the phase, or failing that the lowest. For the solution energy the undoped film takes up 1 cation of monoclinic ZrO2 and gives off 1 cation of monoclinic HfO2. By our own mark, a doped film keeps its phase if the bonds of the half of its cations that lie furthest from the dopants are, as vectors, within 0.16 Å of the undoped film's on average.", "known_errors": ["r²SCAN+rVV10's segregation energies, against 4 estimated from annealed surfaces (Y in ZrO2 and Al2O3, Ca in MgO and Mg in Al2O3): 143% off on average (our mark is 50%), and 3 are too large in size; 4 of 4 have the right sign. This missed our marks. Their trends across dopants, and the solution energies, are unchecked.", "The crystals' ionisation energies in HSE06, one-shot or self-consistent, against 9 from photoemission on oxides and GaN: 7% off on average (our mark is 10%), and 3 are too large in size; the changes between them are 71% off (mark 50%), and 24 of 27 go the right way. This missed our marks.", "A search with twice the effort, from another seed, found a lower form, by over 0.05 eV a cell, in 3 of 35 of the dopants' depths that keep their phase. The largest gain was 1.05 eV a cell, or 70% of their mean solution energy.", "In PBEsol, Quantum ESPRESSO's energies for each area differ from VASP's by 1.1% on average, in 82 of our bare films.", "On average over the 348 of our bare HfO2 films that had both, one-shot HSE06 differs from self-consistent HSE06 by 0.3% in the energy for each area, +0.05 eV (+0.6%) in the ionisation energy and +0.13 eV (+2.5%) in the gap.", "Another code, our DFT code, with its own PAW files, puts the polar, antipolar and tetragonal crystals' r²SCAN+rVV10 energies over the monoclinic's within 2.1 meV per cation of VASP's, and within 3.5%.", "A dopant's own empty level may be further off. One-shot gaps are wider than self-consistent ones by 10% in TiO2, 32% in CeO2, and within 5% of them in our other compounds that had both.", "A doped film often has several nearly tied forms, and which is lowest can change the vacuum's step by 1 eV, or as much as its whole size."], "thickness_at_the_crystal's_density_nm": 1.88, "segregation_energy_eV_per_Zr": {"about": "The film's energy with the dopants there, over that with them in its middle.", "in the top layer": {"r²SCAN+rVV10": -0.162, "r²SCAN": -0.151, "PBEsol": -0.118, "LDA": -0.115, "one-shot HSE06": -0.117, "methods_agree_on_the_sign": "yes"}, "in the second layer": {"r²SCAN+rVV10": -0.003, "r²SCAN": -0.001, "PBEsol": 0.0, "LDA": 0.001, "one-shot HSE06": 0.001, "methods_agree_on_the_sign": "too close to tell"}}, "about_the_edges": "Against the vacuum beside each face. The film's own edges are its last filled and first empty levels, wherever in the film they lie.", "the_undoped_film's_own_edges_eV": {"r²SCAN+rVV10": {"top": {"ionisation_energy": 6.85, "electron_affinity": 2.66}, "bottom": {"ionisation_energy": 6.85, "electron_affinity": 2.66}, "gap": 4.19}, "one-shot HSE06": {"top": {"ionisation_energy": 7.6, "electron_affinity": 2.2}, "bottom": {"ionisation_energy": 7.6, "electron_affinity": 2.19}, "gap": 5.4}}, "about_the_sites": "Coordinations are Hoppe's effective ones, with their weighted bond lengths, and charges are Bader's.", "with_the_dopants": {"in the top layer": {"search": "PET-MAD relaxed 177 starts, of which 0 left the phase, and r²SCAN+rVV10 relaxed 3. Of PET-MAD's starts, 3 came from the forms that like dopants or hosts take. The others ended +0.02 and +0.05 eV from this one.", "r²SCAN+rVV10_change_in_the_bonds_far_from_them_A": 0.0, "that_change_in_each_layer_from_the_top_A": [0.02, 0.0, 0.0, 0.0, 0.0, 0.0], "solution_energy_eV_per_Zr": {"r²SCAN+rVV10": -0.155, "r²SCAN": -0.143, "PBEsol": -0.117, "LDA": -0.125, "one-shot HSE06": -0.115, "methods_agree_on_the_sign": "yes"}, "change_from_the_undoped_film_in_the_top's_vacuum_over_the_bottom's_eV": {"r²SCAN+rVV10": -0.05, "r²SCAN": -0.05, "PBEsol": -0.05, "LDA": -0.05}, "the_film's_own_edges_eV": {"r²SCAN+rVV10": {"top": {"ionisation_energy": 6.8, "electron_affinity": 2.61}, "bottom": {"ionisation_energy": 6.85, "electron_affinity": 2.66}, "gap": 4.19}, "one-shot HSE06": {"top": {"ionisation_energy": 7.56, "electron_affinity": 2.15}, "bottom": {"ionisation_energy": 7.6, "electron_affinity": 2.2}, "gap": 5.4}}, "r²SCAN+rVV10_sites": [{"what": "Zr", "depth_under_the_top_layer_A": -0.37, "coordination": 5.2, "bond_A": 2.101, "bader_charge_e": 2.64}]}, "in the second layer": {"search": "PET-MAD relaxed 180 starts, of which 0 left the phase, and r²SCAN+rVV10 relaxed 1. Of PET-MAD's starts, 6 came from the forms that like dopants or hosts take.", "r²SCAN+rVV10_change_in_the_bonds_far_from_them_A": 0.0, "that_change_in_each_layer_from_the_top_A": [0.01, 0.01, 0.0, 0.0, 0.0, 0.0], "solution_energy_eV_per_Zr": {"r²SCAN+rVV10": 0.004, "r²SCAN": 0.007, "PBEsol": 0.0, "LDA": -0.009, "one-shot HSE06": 0.003, "methods_agree_on_the_sign": "too close to tell"}, "change_from_the_undoped_film_in_the_top's_vacuum_over_the_bottom's_eV": {"r²SCAN+rVV10": -0.03, "r²SCAN": -0.03, "PBEsol": -0.03, "LDA": -0.02}, "the_film's_own_edges_eV": {"r²SCAN+rVV10": {"top": {"ionisation_energy": 6.82, "electron_affinity": 2.68}, "bottom": {"ionisation_energy": 6.85, "electron_affinity": 2.71}, "gap": 4.14}, "one-shot HSE06": {"top": {"ionisation_energy": 7.58, "electron_affinity": 2.22}, "bottom": {"ionisation_energy": 7.6, "electron_affinity": 2.25}, "gap": 5.35}}, "r²SCAN+rVV10_sites": [{"what": "Zr", "depth_under_the_top_layer_A": 3.24, "coordination": 6.7, "bond_A": 2.139, "bader_charge_e": 2.68}]}, "in the middle": {"search": "PET-MAD relaxed 181 starts, of which 0 left the phase, and r²SCAN+rVV10 relaxed 1. Of PET-MAD's starts, 7 came from the forms that like dopants or hosts take.", "r²SCAN+rVV10_change_in_the_bonds_far_from_them_A": 0.0, "that_change_in_each_layer_from_the_top_A": [0.0, 0.0, 0.01, 0.0, 0.0, 0.0], "solution_energy_eV_per_Zr": {"r²SCAN+rVV10": 0.007, "r²SCAN": 0.008, "PBEsol": 0.001, "LDA": -0.01, "one-shot HSE06": 0.001, "methods_agree_on_the_sign": "too close to tell"}, "change_from_the_undoped_film_in_the_top's_vacuum_over_the_bottom's_eV": {"r²SCAN+rVV10": -0.03, "r²SCAN": -0.03, "PBEsol": -0.03, "LDA": -0.03}, "the_film's_own_edges_eV": {"r²SCAN+rVV10": {"top": {"ionisation_energy": 6.82, "electron_affinity": 2.73}, "bottom": {"ionisation_energy": 6.85, "electron_affinity": 2.76}, "gap": 4.09}, "one-shot HSE06": {"top": {"ionisation_energy": 7.57, "electron_affinity": 2.27}, "bottom": {"ionisation_energy": 7.6, "electron_affinity": 2.3}, "gap": 5.3}}, "r²SCAN+rVV10_sites": [{"what": "Zr", "depth_under_the_top_layer_A": 6.63, "coordination": 6.7, "bond_A": 2.136, "bader_charge_e": 2.68}]}}, "r²SCAN+rVV10_structure_with_the_dopants_in_the_top_layer": {"cell_A": [[6.693, 0.0, 0.0], [3.221, 6.509, 0.0], [0.0, 0.0, 32.2]], "fractional_positions": {"O": "0.4774 0.8500 0.7823; 0.8505 0.9822 0.7687; 0.3893 0.4894 0.7653; 0.0859 0.1633 0.7553; 0.8181 0.5233 0.7451; 0.4959 0.1659 0.7216; 0.0495 0.6916 0.7155; 0.4032 0.8236 0.7049; 0.7940 0.2307 0.6854; 0.1515 0.3439 0.6735; 0.7065 0.8704 0.6662; 0.3925 0.5169 0.6532; 0.1138 0.8945 0.6387; 0.7991 0.5387 0.6260; 0.3549 0.0672 0.6191; 0.7162 0.1881 0.6078; 0.0999 0.5874 0.5872; 0.4558 0.7137 0.5756; 0.0147 0.2383 0.5687; 0.6975 0.8859 0.5560; 0.4205 0.2601 0.5413; 0.1034 0.9073 0.5284; 0.6618 0.4327 0.5219; 0.0171 0.5583 0.5102; 0.4056 0.9541 0.4896; 0.7609 0.0798 0.4780; 0.3194 0.6050 0.4715; 0.0022 0.2523 0.4585; 0.7254 0.6265 0.4439; 0.4080 0.2741 0.4312; 0.9669 0.7987 0.4242; 0.3231 0.9246 0.4127; 0.7061 0.3251 0.3920; 0.0677 0.4453 0.3808; 0.6233 0.9740 0.3739; 0.3090 0.6180 0.3611; 0.0299 0.9961 0.3469; 0.7165 0.6425 0.3335; 0.2707 0.1687 0.3263; 0.6290 0.2812 0.3145; 0.0204 0.6895 0.2951; 0.3715 0.8207 0.2844; 0.9257 0.3466 0.2779; 0.6025 0.9904 0.2545; 0.3348 0.3528 0.2456; 0.0347 0.0191 0.2349; 0.5684 0.5328 0.2313; 0.9470 0.6637 0.2177", "Zr": "0.2211 0.8368 0.7555", "Hf": "0.7317 0.2797 0.7462; 0.1727 0.3873 0.7372; 0.6848 0.8381 0.7372; 0.5152 0.2030 0.6566; 0.0337 0.6587 0.6496; 0.4707 0.7562 0.6434; 0.9959 0.2047 0.6349; 0.8177 0.5743 0.5596; 0.3428 0.0211 0.5512; 0.7758 0.1242 0.5457; 0.2996 0.5722 0.5382; 0.1232 0.9401 0.4617; 0.6470 0.3882 0.4541; 0.0800 0.4913 0.4487; 0.6049 0.9381 0.4403; 0.4265 0.3078 0.3650; 0.9519 0.7566 0.3565; 0.3890 0.8537 0.3503; 0.9070 0.3100 0.3432; 0.2495 0.1253 0.2626; 0.7397 0.6747 0.2621; 0.6889 0.2341 0.2537; 0.2028 0.6773 0.2453"}}, "run_times": ["a crystal's r²SCAN+rVV10 relaxation in VASP, with steps from PET-MAD, 2 runs (12 atoms): 274 to 473 s each on 16 vCPUs (AMD EPYC).", "a search of the faces with the learned potential PET-MAD, 2 runs (72 atoms): 205 to 261 s each on 16 vCPUs (AMD EPYC).", "a film's r²SCAN+rVV10 relaxation in VASP, with steps from PET-MAD, 6 runs (72 atoms): 862 to 1,550 s each on 16 vCPUs (AMD EPYC, Intel Xeon).", "a search of the dopants' sites with the learned potential PET-MAD, 6 runs (72 atoms): 119 to 194 s each on 32 vCPUs (AMD EPYC).", "a search of the dopants' sites with the learned potential PET-MAD, 5 runs (72 atoms): 28 to 97 s each on 8 vCPUs (AMD EPYC).", "a film's single points in VASP, in r²SCAN+rVV10, r²SCAN, PBEsol and the LDA, with Bader's charges by critic2, 4 runs (72 atoms): 1,048 to 2,043 s each on 16 vCPUs (AMD EPYC, Intel Xeon).", "a film's one-shot HSE06 single point in VASP, after one in r²SCAN+rVV10, 4 runs (72 atoms): 1,276 to 1,489 s each on 32 vCPUs (AMD EPYC, Intel Xeon).", "a crystal's single points in VASP, in r²SCAN+rVV10, r²SCAN, PBEsol and the LDA, with Bader's charges by critic2 (12 atoms): 213 s on 8 vCPUs (AMD EPYC).", "a crystal's one-shot HSE06 single point in VASP, after one in r²SCAN+rVV10, 3 runs (12 atoms): 135 to 283 s each on 8 vCPUs (AMD EPYC).", "a crystal's single points in VASP, in r²SCAN+rVV10, r²SCAN, PBEsol and the LDA, with Bader's charges by critic2, 2 runs (12 atoms): 176 to 179 s each on 16 vCPUs (AMD EPYC)."]}